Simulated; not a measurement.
{"material": "amorphous Zr₀.₈Ta₀.₂O₂.₁ on monolayer WSe₂", "family": "amorphous insulators on monolayer channels", "design": {"channel": "WSe2", "host": "Zr", "guest": "Ta", "share": 0.2, "nitrogen": 0}, "what": "one periodic stack of amorphous Zr₀.₈Ta₀.₂O₂.₁ and monolayer WSe₂, with two interfaces", "formula": "Ta8W12Zr32H8O88Se24", "method": "A stack is periodic, with one perfect trigonal prismatic sheet of 12 formula units between the two faces of a film of the insulator. The film was melted and quenched alone by the learned potential PET-MAD, with every mass set to 25 u, and four hydrogens on each face, which extra anions balance (two H₂O in an oxide). Restraints kept it within 21 Å, the anions apart, and each hydrogen on an anion near its face. That potential, with D3's dispersion, laid the sheet on the film and set the stack's height. Then r²SCAN+rVV10 relaxed its atoms for up to about eight steps at Γ, and r²SCAN at one other k-point lined up the sheet and the film's middle by the potentials at their atoms. The insulator's edges are medians over 6 cells of the glass alone, which PET-MAD quenched and r²SCAN relaxed. They are from PBE0 with 1/ε∞ of exact exchange, in one snapshot of PET-MAD's zero-point and 300 K vibrations. The sheet is cut from the 2H crystal, as r²SCAN+rVV10 relaxes that. Its edges are the free sheet's in HSE06, each moved as spin–orbit coupling moves r²SCAN's. The code is our DFT code, but for the crystal, the spin–orbit shifts and the glass's ε∞, which are VASP's.", "check_against_measurements": {"summary": "This method failed its check, against 20 barriers for holes by photoemission on MoS₂ and WS₂ of one or more layers. A change of insulator was 1.31 eV off (root mean square), where 0.5 was allowed and predicting no change gives 1.28. The values were 1.0 eV off, and the worst, one each of TiO₂ and ZnO, 2.5 eV. Three changes of channel on silica were 0.95 eV off, against 0.57. Six conduction edges by internal photoemission were from 0.4 eV too low to 1.4 eV too high. These figures are from before hydrogen was tethered to the anions in the melt. The channel's gap, which the barrier for electrons subtracts, is unchecked, as are the density, the permittivity and the bonds.", "properties": {}}, "caveats": ["The barriers rest on the dipoles of the film's faces, which the potential and the assumed amount of hydrogen set, and the standard errors leave that out. The potential feels no long-range field, and nothing keeps a film unpolarised. So a stack's barriers are for the film's middle, between faces whose own can differ by 2 eV. An insulator that is grown on a sheet may meet it quite differently, and its screening of the sheet's gap isn't included.", "A stack has a gap if r²SCAN gives it over 0.3 eV at its one k-point. The others are averaged in, and the mean is unsound if they are the majority.", "By our own rule, a cell is partly crystallised if its cations' strongest Bragg peak is over half a perfect crystal's. Glassy ones have 0.15 to 0.4 of it, and some lie between.", "The hybrid's gaps of these glasses can miss those of real films by about 2 eV either way. Silica's is 9.9 eV against a measured 8.9 (Afanas'ev and Stesmans, 2000).", "The quick quench leaves defects in some films, such as molecules of water, or silicon with under four anions."], "this_stack": {"electron_barrier_ev": 1.12, "hole_barrier_ev": 2.667, "r2scan_gap_at_one_k_point_ev": 2.252}, "mean_of_all_stacks": {"electron_barrier_ev": 0.844, "hole_barrier_ev": 2.943, "percent_with_a_gap": 100.0}, "partly_crystallised": false, "strongest_bragg_peak_of_the_cations": 0.262, "closest_pair_across_without_hydrogen": {"atoms": "Se–O", "angstrom": 2.82}, "hydrogens_on_no_anion": 0, "oxygens_with_two_or_more_hydrogens": 0, "quench_ps": 14.1, "structure_from_learned_potential": {"lattice_angstrom": [[11.424, 0.0, 0.0], [-5.712, 9.894, 0.0], [0.0, 0.0, 24.56]], "sites_fractional": [["W", 0.165, 0.6382, 0.0643], ["Se", 0.8317, 0.306, 0.9963], ["Se", 0.8311, 0.3042, 0.1322], ["W", 0.3318, 0.9719, 0.0634], ["Se", 0.9971, 0.6367, 0.998], ["Se", 0.9984, 0.6386, 0.1323], ["W", 0.1649, 0.1383, 0.0633], ["Se", 0.8323, 0.8056, 0.9964], ["Se", 0.8316, 0.8059, 0.1319], ["W", 0.3319, 0.472, 0.0634], ["Se", 0.9982, 0.1391, 0.9961], ["Se", 0.9995, 0.1396, 0.1317], ["W", 0.4989, 0.806, 0.0638], ["Se", 0.1649, 0.4722, 0.9961], ["Se", 0.1653, 0.4718, 0.1312], ["W", 0.4997, 0.3047, 0.0629], ["Se", 0.1646, 0.9718, 0.9966], ["Se", 0.1656, 0.9727, 0.1316], ["W", 0.6654, 0.639, 0.0642], ["Se", 0.3322, 0.3052, 0.9954], ["Se", 0.333, 0.3037, 0.1293], ["W", 0.8317, 0.9725, 0.0639], ["Se", 0.4994, 0.6393, 0.9962], ["Se", 0.498, 0.6385, 0.1312], ["W", 0.6652, 0.1384, 0.0636], ["Se", 0.3312, 0.8044, 0.9961], ["Se", 0.332, 0.8056, 0.1315], ["W", 0.8307, 0.4708, 0.0649], ["Se", 0.4988, 0.1377, 0.9952], ["Se", 0.4981, 0.1379, 0.1306], ["W", 0.9982, 0.8055, 0.0645], ["Se", 0.6668, 0.4733, 0.9961], ["Se", 0.6635, 0.4711, 0.1323], ["W", 0.9979, 0.3056, 0.064], ["Se", 0.6655, 0.9719, 0.9958], ["Se", 0.6652, 0.9723, 0.1317], ["O", 0.5758, 0.4717, 0.8301], ["Ta", 0.5814, 0.6519, 0.3263], ["Zr", 0.6788, 0.4844, 0.6425], ["O", 0.3389, 0.4671, 0.4865], ["O", 0.8454, 0.8269, 0.5884], ["Zr", 0.6611, 0.0131, 0.4129], ["O", 0.4256, 0.8253, 0.6198], ["O", 0.0582, 0.3726, 0.6593], ["O", 0.5999, 0.0411, 0.339], ["O", 0.7678, 0.7622, 0.3217], ["Zr", 0.9871, 0.6651, 0.346], ["O", 0.334, 0.0091, 0.8353], ["O", 0.2982, 0.8204, 0.5141], ["O", 0.24, 0.245, 0.5645], ["O", 0.6246, 0.7681, 0.6608], ["O", 0.466, 0.7113, 0.3024], ["O", 0.8495, 0.215, 0.3949], ["O", 0.0706, 0.8025, 0.8971], ["Zr", 0.739, 0.3265, 0.4045], ["O", 0.7547, 0.9759, 0.74], ["O", 0.0158, 0.2858, 0.5202], ["O", 0.8169, 0.5892, 0.5801], ["Zr", 0.5327, 0.6849, 0.4612], ["O", 0.8868, 0.6824, 0.4185], ["Zr", 0.6688, 0.4084, 0.2846], ["O", 0.8995, 0.2874, 0.753], ["Zr", 0.1536, 0.4789, 0.5099], ["O", 0.0091, 0.7504, 0.5187], ["O", 0.9711, 0.0397, 0.3865], ["Zr", 0.0069, 0.3848, 0.3429], ["O", 0.0879, 0.5858, 0.4727], ["Zr", 0.1889, 0.0853, 0.7334], ["Zr", 0.3041, 0.6428, 0.7606], ["O", 0.1666, 0.2297, 0.6822], ["O", 0.1, 0.5823, 0.3108], ["O", 0.0091, 0.043, 0.5013], ["Ta", 0.4439, 0.9697, 0.7735], ["O", 0.0424, 0.1453, 0.7655], ["O", 0.7969, 0.0425, 0.4715], ["O", 0.8639, 0.0402, 0.8654], ["O", 0.3159, 0.5938, 0.6819], ["Zr", 0.9137, 0.2759, 0.5961], ["O", 0.8342, 0.4175, 0.6645], ["O", 0.502, 0.4962, 0.6164], ["O", 0.1903, 0.7563, 0.391], ["O", 0.5264, 0.0465, 0.6911], ["Zr", 0.2906, 0.6783, 0.3432], ["O", 0.0319, 0.8657, 0.3471], ["O", 0.0238, 0.483, 0.5741], ["Ta", 0.0631, 0.3064, 0.7317], ["O", 0.3442, 0.2243, 0.775], ["O", 0.7571, 0.2448, 0.5548], ["Ta", 0.1524, 0.7718, 0.4694], ["O", 0.334, 0.8492, 0.2809], ["Ta", 0.606, 0.6194, 0.79], ["O", 0.3216, 0.4314, 0.2252], ["O", 0.2761, 0.7783, 0.8028], ["Zr", 0.2104, 0.0935, 0.5024], ["O", 0.7646, 0.4215, 0.7652], ["O", 0.0974, 0.5869, 0.7184], ["O", 0.6015, 0.5315, 0.7246], ["O", 0.6489, 0.819, 0.3937], ["O", 0.1496, 0.9803, 0.5734], ["Zr", 0.4391, 0.3946, 0.5426], ["O", 0.2788, 0.9524, 0.7304], ["Zr", 0.3011, 0.4112, 0.4033], ["O", 0.2329, 0.466, 0.3323], ["O", 0.1479, 0.0909, 0.279], ["Zr", 0.1742, 0.0613, 0.368], ["Zr", 0.7954, 0.6116, 0.498], ["O", 0.301, 0.119, 0.6548], ["O", 0.1876, 0.4382, 0.7761], ["O", 0.611, 0.1477, 0.4477], ["Zr", 0.5968, 0.2283, 0.5229], ["Zr", 0.1518, 0.5812, 0.6353], ["Zr", 0.4598, 0.056, 0.3006], ["O", 0.8753, 0.6594, 0.6812], ["O", 0.6148, 0.3563, 0.3592], ["O", 0.9779, 0.6677, 0.7926], ["Ta", 0.4903, 0.8926, 0.5471], ["O", 0.5295, 0.8786, 0.4699], ["Zr", 0.9884, 0.1768, 0.4473], ["Zr", 0.7201, 0.2453, 0.7112], ["O", 0.5648, 0.5166, 0.278], ["Zr", 0.6394, 0.944, 0.6746], ["O", 0.7803, 0.1504, 0.6583], ["O", 0.0574, 0.9444, 0.7896], ["Zr", 0.8781, 0.9709, 0.7944], ["O", 0.4561, 0.6371, 0.8002], ["O", 0.768, 0.7878, 0.477], ["O", 0.467, 0.046, 0.568], ["O", 0.1784, 0.9555, 0.4446], ["O", 0.5458, 0.2187, 0.2542], ["O", 0.5685, 0.1699, 0.7787], ["O", 0.7685, 0.7681, 0.8093], ["O", 0.5918, 0.5507, 0.4996], ["Zr", 0.8536, 0.8393, 0.3948], ["O", 0.3455, 0.0644, 0.3544], ["O", 0.6711, 0.9718, 0.576], ["Zr", 0.8251, 0.9465, 0.5396], ["O", 0.9221, 0.482, 0.3867], ["Ta", 0.9197, 0.5604, 0.7306], ["O", 0.5867, 0.3567, 0.5763], ["O", 0.7298, 0.4138, 0.475], ["O", 0.2708, 0.5567, 0.5782], ["Zr", 0.9846, 0.7816, 0.6074], ["O", 0.2873, 0.2753, 0.3442], ["O", 0.5813, 0.3103, 0.6872], ["Ta", 0.1221, 0.1143, 0.6202], ["Zr", 0.5414, 0.3351, 0.7666], ["O", 0.5498, 0.9554, 0.831], ["Zr", 0.1989, 0.2993, 0.2783], ["O", 0.9578, 0.1088, 0.5991], ["O", 0.1063, 0.3784, 0.4202], ["O", 0.4649, 0.8342, 0.7342], ["O", 0.5155, 0.547, 0.3914], ["O", 0.5107, 0.7218, 0.5426], ["O", 0.1647, 0.7756, 0.6318], ["O", 0.4153, 0.2316, 0.4975], ["O", 0.8056, 0.3218, 0.3042], ["O", 0.3551, 0.637, 0.414], ["Zr", 0.338, 0.9703, 0.6466], ["Zr", 0.4586, 0.6443, 0.6229], ["O", 0.1958, 0.2068, 0.4369], ["O", 0.8499, 0.5764, 0.2887], ["Zr", 0.1342, 0.8351, 0.8216], ["O", 0.0437, 0.9548, 0.6673], ["O", 0.0152, 0.2665, 0.2843], ["H", 0.4173, 0.4729, 0.2341], ["H", 0.0698, 0.0124, 0.2647], ["H", 0.7702, 0.2294, 0.2926], ["H", 0.3468, 0.8142, 0.2469], ["H", 0.5857, 0.0214, 0.8596], ["H", 0.3457, 0.0987, 0.8307], ["H", 0.9776, 0.7394, 0.905], ["H", 0.9026, 0.132, 0.8774]]}, "structure_after_r2scan": {"lattice_angstrom": [[11.424, 0.0, 0.0], [-5.712, 9.894, 0.0], [0.0, 0.0, 24.56]], "sites_fractional": [["W", 0.1769, 0.5832, 0.0685], ["Se", 0.8434, 0.2499, 0.0007], ["Se", 0.8448, 0.2494, 0.1372], ["W", 0.345, 0.9163, 0.0697], ["Se", 0.0105, 0.5835, 0.001], ["Se", 0.0119, 0.5835, 0.1375], ["W", 0.179, 0.0838, 0.0696], ["Se", 0.8452, 0.7501, 0.0013], ["Se", 0.8449, 0.7504, 0.1374], ["W", 0.3449, 0.4165, 0.0687], ["Se", 0.0122, 0.0824, 0.0009], ["Se", 0.0113, 0.0841, 0.137], ["W", 0.512, 0.7501, 0.0686], ["Se", 0.1776, 0.4164, 0.0005], ["Se", 0.1752, 0.4151, 0.1352], ["W", 0.5112, 0.249, 0.0699], ["Se", 0.18, 0.9182, 0.0023], ["Se", 0.1783, 0.9168, 0.138], ["W", 0.6785, 0.5841, 0.069], ["Se", 0.3455, 0.2492, 0.0012], ["Se", 0.3452, 0.2507, 0.1372], ["W", 0.8449, 0.9167, 0.069], ["Se", 0.5118, 0.5834, 0.0005], ["Se", 0.5117, 0.5839, 0.1362], ["W", 0.6781, 0.0828, 0.0691], ["Se", 0.3446, 0.7505, 0.0009], ["Se", 0.3445, 0.7482, 0.137], ["W", 0.8453, 0.4168, 0.0694], ["Se", 0.5109, 0.0828, 0.0014], ["Se", 0.5116, 0.0817, 0.1376], ["W", 0.012, 0.7503, 0.0695], ["Se", 0.6777, 0.4159, 0.0017], ["Se", 0.6786, 0.4179, 0.1376], ["W", 0.0097, 0.2489, 0.0681], ["Se", 0.6786, 0.9168, 0.0007], ["Se", 0.6781, 0.916, 0.1371], ["O", 0.5712, 0.4912, 0.8268], ["Ta", 0.5821, 0.6702, 0.3255], ["Zr", 0.6734, 0.4985, 0.6406], ["O", 0.3366, 0.4839, 0.4847], ["O", 0.8437, 0.8453, 0.5883], ["Zr", 0.6592, 0.0281, 0.4111], ["O", 0.423, 0.8418, 0.6184], ["O", 0.0537, 0.3868, 0.6577], ["O", 0.596, 0.0579, 0.3379], ["O", 0.7694, 0.779, 0.3214], ["Zr", 0.9846, 0.6793, 0.3442], ["O", 0.3274, 0.0233, 0.834], ["O", 0.2957, 0.8352, 0.5118], ["O", 0.2372, 0.2606, 0.5632], ["O", 0.6176, 0.7814, 0.661], ["O", 0.4662, 0.7271, 0.3008], ["O", 0.8473, 0.229, 0.3937], ["O", 0.0546, 0.7948, 0.8977], ["Zr", 0.735, 0.3405, 0.4012], ["O", 0.7493, 0.9919, 0.739], ["O", 0.0133, 0.3008, 0.5183], ["O", 0.8124, 0.6057, 0.5782], ["Zr", 0.5295, 0.6992, 0.4602], ["O", 0.8873, 0.6986, 0.4178], ["Zr", 0.6687, 0.4249, 0.2814], ["O", 0.8958, 0.3019, 0.7514], ["Zr", 0.1503, 0.4938, 0.5084], ["O", 0.0069, 0.7664, 0.5177], ["O", 0.9712, 0.0558, 0.3852], ["Zr", 0.0052, 0.3997, 0.3412], ["O", 0.083, 0.5998, 0.4717], ["Zr", 0.1843, 0.0989, 0.7324], ["Zr", 0.2976, 0.6585, 0.7594], ["O", 0.1638, 0.2456, 0.6807], ["O", 0.0977, 0.5968, 0.3093], ["O", 0.0068, 0.0579, 0.4999], ["Ta", 0.4375, 0.9857, 0.7725], ["O", 0.0375, 0.159, 0.7634], ["O", 0.7948, 0.0574, 0.4698], ["O", 0.8552, 0.058, 0.8637], ["O", 0.3097, 0.6086, 0.6805], ["Zr", 0.9084, 0.2894, 0.5946], ["O", 0.8293, 0.4322, 0.663], ["O", 0.4991, 0.5128, 0.614], ["O", 0.188, 0.77, 0.3896], ["O", 0.5235, 0.0633, 0.6905], ["Zr", 0.289, 0.6928, 0.3409], ["O", 0.0307, 0.8801, 0.3469], ["O", 0.0188, 0.4964, 0.5726], ["Ta", 0.0594, 0.3211, 0.73], ["O", 0.3405, 0.2402, 0.7729], ["O", 0.7537, 0.258, 0.5519], ["Ta", 0.1489, 0.7862, 0.4677], ["O", 0.3298, 0.8601, 0.2793], ["Ta", 0.603, 0.6381, 0.7861], ["O", 0.3329, 0.4327, 0.2263], ["O", 0.2682, 0.7931, 0.8019], ["Zr", 0.2082, 0.1094, 0.5011], ["O", 0.7605, 0.4363, 0.7642], ["O", 0.0917, 0.6017, 0.7169], ["O", 0.5973, 0.5474, 0.7212], ["O", 0.6473, 0.8334, 0.3924], ["O", 0.1466, 0.9963, 0.5724], ["Zr", 0.4356, 0.4102, 0.5408], ["O", 0.275, 0.968, 0.7283], ["Zr", 0.2992, 0.4265, 0.4013], ["O", 0.2322, 0.4815, 0.3299], ["O", 0.1396, 0.1013, 0.279], ["Zr", 0.174, 0.0756, 0.3666], ["Zr", 0.7927, 0.6259, 0.4959], ["O", 0.2977, 0.1346, 0.6534], ["O", 0.1832, 0.4528, 0.7746], ["O", 0.6086, 0.1629, 0.4455], ["Zr", 0.5942, 0.2447, 0.5204], ["Zr", 0.1458, 0.5952, 0.6339], ["Zr", 0.4572, 0.0685, 0.2963], ["O", 0.8714, 0.6746, 0.679], ["O", 0.6142, 0.3754, 0.3564], ["O", 0.9721, 0.687, 0.7894], ["Ta", 0.4888, 0.908, 0.5455], ["O", 0.5293, 0.8943, 0.4688], ["Zr", 0.9865, 0.1928, 0.4457], ["Zr", 0.7157, 0.2604, 0.7104], ["O", 0.5692, 0.5366, 0.2771], ["Zr", 0.6352, 0.9591, 0.6737], ["O", 0.7745, 0.1656, 0.6565], ["O", 0.057, 0.9629, 0.7916], ["Zr", 0.8739, 0.9874, 0.794], ["O", 0.4526, 0.6546, 0.7967], ["O", 0.7654, 0.8023, 0.4763], ["O", 0.4665, 0.0616, 0.5656], ["O", 0.177, 0.9709, 0.4435], ["O", 0.5458, 0.2341, 0.2523], ["O", 0.5618, 0.1855, 0.7776], ["O", 0.7667, 0.7844, 0.8062], ["O", 0.5888, 0.5647, 0.4974], ["Zr", 0.8541, 0.8563, 0.3942], ["O", 0.344, 0.0789, 0.3505], ["O", 0.6689, 0.9861, 0.5749], ["Zr", 0.8229, 0.9618, 0.5379], ["O", 0.9189, 0.4965, 0.385], ["Ta", 0.9147, 0.5762, 0.7289], ["O", 0.583, 0.3717, 0.5747], ["O", 0.7265, 0.4285, 0.4722], ["O", 0.2662, 0.572, 0.5771], ["Zr", 0.9808, 0.7967, 0.6059], ["O", 0.2837, 0.2888, 0.3427], ["O", 0.5767, 0.3252, 0.6859], ["Ta", 0.1186, 0.1299, 0.619], ["Zr", 0.5378, 0.3518, 0.7654], ["O", 0.5443, 0.9686, 0.8285], ["Zr", 0.1944, 0.3096, 0.2766], ["O", 0.9549, 0.1251, 0.5978], ["O", 0.1044, 0.3939, 0.4182], ["O", 0.4551, 0.8494, 0.7321], ["O", 0.5128, 0.5617, 0.3897], ["O", 0.506, 0.7355, 0.5416], ["O", 0.1614, 0.7911, 0.6305], ["O", 0.4124, 0.2471, 0.4961], ["O", 0.8028, 0.3364, 0.3041], ["O", 0.3539, 0.6532, 0.4122], ["Zr", 0.3344, 0.9857, 0.6455], ["Zr", 0.4528, 0.6589, 0.6221], ["O", 0.1952, 0.2236, 0.4362], ["O", 0.8501, 0.5923, 0.2864], ["Zr", 0.1258, 0.8468, 0.8243], ["O", 0.0402, 0.971, 0.6666], ["O", 0.0115, 0.2819, 0.2831], ["H", 0.4267, 0.4755, 0.2391], ["H", 0.0598, 0.0241, 0.2647], ["H", 0.7684, 0.2448, 0.2914], ["H", 0.3346, 0.8229, 0.2444], ["H", 0.5816, 0.0269, 0.8596], ["H", 0.3391, 0.1132, 0.8309], ["H", 0.9613, 0.7388, 0.908], ["H", 0.8915, 0.1487, 0.877]]}, "definitions": "The barrier for holes is the channel's valence edge less the insulator's, and that for electrons is the insulator's conduction edge less the channel's. By our own rule, the glass's valence edge passes over one filled level for every 20 anions, which in oxides usually puts it 0.2 to 0.7 eV under the highest, and with nitrogen can put it further. Its conduction edge passes over up to as many empty levels that are spread over fewer than ten atoms.", "run_times": ["r²SCAN and HSE06 on the channel in our DFT code, 2 runs (3 to 12 atoms): 24 to 45 s each on 16 vCPUs (AMD EPYC, Intel Xeon).", "melt, quench and vibrations of the glass with PET-MAD, 6 runs (93 atoms): 1,764 to 1,951 s each on 4 vCPUs (AMD EPYC).", "r²SCAN relaxation of the glass in our DFT code, 6 runs (93 atoms): 109 to 373 s each on 16 vCPUs (AMD EPYC, Intel Xeon).", "levels of the glass in our DFT code, once with HSE06 and twice with dielectric-dependent PBE0, 6 runs (93 atoms): 173 to 375 s each on 16 vCPUs (AMD EPYC).", "melt and quench of the film with PET-MAD, 16 runs (136 atoms): 1,748 to 2,314 s each on 4 vCPUs (AMD EPYC).", "relaxation of the sheet on the film with PET-MAD and D3, 16 runs (172 atoms): 433 to 1,012 s each on 4 vCPUs (AMD EPYC).", "r²SCAN+rVV10 relaxation of the stack in our DFT code, 16 runs (172 atoms): 80 to 228 s each on 16 vCPUs (AMD EPYC, Intel Xeon)."]}